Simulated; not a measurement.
{"material": "Sc(0001) on LaScO₃(100) (orthorhombic perovskite structure)", "family": "metal films on oxides and halides", "design": {"metal": "Sc(0001)", "substrate": "LaScO3(100)"}, "interface": "Sc(0001) on LaScO₃(100) (orthorhombic perovskite structure)", "metal_structure": "hcp", "model": "A clean film on a clean face, at 0 K. It is strained to a common cell with at least six of its atoms to a layer, and never to a smaller one or a multiple of that, even where the two lattices match, so it usually meets the face at many different sites. The work of adhesion is the work to part them, or twice the metal's surface energy if that is less. The contact angle follows from it by the Young–Dupré equation.", "method": "r²SCAN+rVV10 with PAW at 450 eV, in the DFT code. The learned potential PET-MAD searched for the face's reconstruction and the film's placing, and DFT relaxed the lowest that it found, with the ceramic's lower half held and the film's outer layers rigid. There is no dipole correction. Each material's crystal and surface energy, and an insulator's band edges, were calculated once beforehand, and aren't among this design's timed runs.", "check_against_measurements": {"summary": "The work of adhesion was compared with published wetting, mostly read at second hand (Harding 1970, Ogino 1973, Li 1992, Gladkikh 2015, and others). Nearly all is of liquid drops, whose works were divided by 0.78, the median ratio of the liquids' measured tensions to the calculated surface energies. On 46 pairs, changes were 0.73 J/m² off, against 0.84 for predicting none, but changes of substrate alone were no better than predicting none, and Fe, Co and Ni on silica came out about 1 J/m² too low. So the least change is supported only for a change of metal. A single contact angle, fitted to all pairs, does better, at 0.60. Pairs that reacted in the laboratory were left out, though some are allowed here, such as Ti on MgO. The angle was not scored, and the height and the barrier are unchecked. Three pairs that were found later, on Y₂O₃ and BaTiO₃, were missed by 0.4 to 0.6 J/m², and leave those figures nearly as they are. Only 16 of the listed crystals were compared, so the rest are unchecked, as are films of Sb, Bi and compounds.", "properties": {"work of adhesion": {"bar": "missed, with an error in a change of 0.73 J/m² where at most 0.45 was allowed, and 73% of signs right where 80% were needed", "least_change_taken_as_resolved": "0.8 J/m²"}}, "failed": {"a work of adhesion's change between two substrates": "an error in a change of 0.68 J/m², against a bar of 0.45 and 0.60 for predicting no change"}}, "work_of_adhesion_J_per_m2": 2.07, "work_to_part_J_per_m2": 2.07, "work_to_part_before_sides_relax_J_per_m2": 3.7, "work_to_part_by_PET_MAD_J_per_m2": 1.88, "given_back_as_sides_relax_J_per_m2": {"film": 0.24, "ceramic": 1.39}, "contact_angle_degrees": 68, "metal_surface_energy_J_per_m2": 1.5, "ceramic_surface_energy_mean_of_both_faces_J_per_m2": 1.45, "first_layer_above_highest_ceramic_atom_angstrom": 1.33, "first_layer_to_nearest_ceramic_atom": {"Sc–O": {"least_angstrom": 2.11, "mean_angstrom": 2.37, "film_atoms": 10, "film_atoms_near_the_least": 9, "near_means_within_angstrom": 0.35}, "Sc–La": {"least_angstrom": 3.3, "mean_angstrom": 3.55, "film_atoms": 10, "film_atoms_near_the_least": 6, "near_means_within_angstrom": 0.35}, "Sc–Sc": {"least_angstrom": 2.92, "mean_angstrom": 3.58, "film_atoms": 10, "film_atoms_near_the_least": 5, "near_means_within_angstrom": 0.35}}, "in_the_top_angstrom_of_a_cell_of_the_bare_face": "4 O, 1 La and 2 Sc", "area_angstrom2": 91.4, "film_principal_strains": [-0.0146, -0.0272], "angle_as_laid_between_film_shortest_in_plane_bond_and_face_shortest_repeat_degrees": 29.7, "k_mesh": [5, 2, 1], "electron_barrier_with_HSE06_edges_eV": 1.08, "ceramic_HSE06_gap_on_its_mesh_eV": 5.86, "barrier_range_over_the_middle_atoms_eV": 0.29, "barrier_definition": "The bulk's HSE06 conduction edge, lined up on the electrostatic potential at the slab's middle atoms, less the slab's r²SCAN+rVV10 Fermi level. The range is the span of those atoms' line-ups. That span is between single sites of a thin, relaxed slab, and isn't the mean's error. In 173 test designs the innermost atoms alone moved the mean by at most about 0.25 eV.", "bulk_HSE06_and_r2SCAN_edges_seconds_on_16_CPUs": 309, "crystals": ["LaScO₃ is indexed in Pnma, with a = 5.776 Å, b = 8.071 Å, c = 5.665 Å, as DFT relaxed it. It started from the Crystallography Open Database's entry 1532823, which PET-MAD relaxed first."], "structure_relaxed_by_PET_MAD": {"cell_angstrom": [[0.0, 5.665, 0.0], [-16.143, 0.0, 0.0], [0.0, 0.0, 31.24]], "elements": ["O", "O", "O", "O", "La", "La", "O", "O", "Sc", "Sc", "Sc", "Sc", "O", "O", "La", "La", "O", "O", "O", "O", "O", "O", "O", "O", "La", "La", "O", "O", "Sc", "Sc", "Sc", "Sc", "O", "O", "La", "La", "O", "O", "O", "O", "O", "O", "O", "O", "La", "La", "O", "O", "Sc", "Sc", "Sc", "Sc", "O", "O", "La", "La", "O", "O", "O", "O", "O", "O", "O", "O", "La", "La", "O", "O", "Sc", "Sc", "Sc", "Sc", "O", "O", "La", "La", "O", "O", "O", "O", "Sc", "Sc", "Sc", "Sc", "Sc", "Sc", "Sc", "Sc", "Sc", "Sc", "Sc", "Sc", "Sc", "Sc", "Sc", "Sc", "Sc", "Sc", "Sc", "Sc", "Sc", "Sc", "Sc", "Sc", "Sc", "Sc", "Sc", "Sc", "Sc", "Sc", "Sc", "Sc", "Sc", "Sc", "Sc", "Sc", "Sc", "Sc", "Sc", "Sc"], "positions_angstrom": [[-4.155, 0.891, 5.501], [-12.227, 0.891, 5.501], [-7.952, 0.891, 5.5], [-16.024, 0.891, 5.5], [-2.018, 0.109, 6.211], [-10.09, 0.109, 6.211], [-6.054, 3.338, 6.114], [-14.126, 3.338, 6.114], [-16.042, 2.668, 6.434], [-7.97, 2.668, 6.434], [-4.138, 2.668, 6.433], [-12.209, 2.668, 6.433], [-2.018, 2.457, 6.499], [-10.09, 2.457, 6.499], [-6.055, 5.635, 6.536], [-14.126, 5.635, 6.536], [-3.653, 4.466, 7.526], [-11.725, 4.466, 7.526], [-0.382, 4.466, 7.526], [-8.454, 4.466, 7.526], [-4.447, 1.719, 8.154], [-12.518, 1.719, 8.154], [-7.659, 1.718, 8.153], [-15.73, 1.718, 8.153], [-2.019, 2.933, 8.971], [-10.09, 2.933, 8.971], [-6.054, 5.099, 9.076], [-14.125, 5.099, 9.076], [-16.12, 5.636, 9.234], [-8.049, 5.636, 9.234], [-4.059, 5.636, 9.233], [-12.13, 5.636, 9.233], [-2.018, 0.529, 9.326], [-10.09, 0.529, 9.326], [-6.054, 2.774, 9.602], [-14.125, 2.774, 9.602], [-3.618, 3.99, 10.446], [-11.69, 3.99, 10.446], [-0.418, 3.99, 10.446], [-8.489, 3.99, 10.446], [-4.449, 1.132, 10.997], [-12.484, 1.12, 11.059], [-7.663, 1.132, 11.001], [-15.766, 1.115, 11.065], [-1.995, 5.604, 11.834], [-10.109, 5.606, 11.828], [-6.057, 3.351, 12.094], [-14.126, 3.326, 12.122], [-0.035, 2.831, 12.178], [-8.117, 2.834, 12.101], [-3.993, 2.833, 12.1], [-12.075, 2.832, 12.178], [-2.018, 2.266, 12.346], [-10.093, 2.267, 12.344], [-6.054, 0.07, 12.35], [-14.122, 0.045, 12.435], [-3.622, 4.477, 13.37], [-11.622, 4.493, 13.442], [-0.478, 4.487, 13.44], [-8.493, 4.488, 13.369], [-4.355, 1.689, 13.832], [-12.384, 1.718, 14.008], [-7.76, 1.696, 13.839], [-15.868, 1.719, 14.013], [-2.091, 2.918, 14.753], [-10.013, 2.927, 14.748], [-6.059, 5.325, 14.969], [-14.123, 5.193, 14.796], [-0.078, 5.708, 15.16], [-8.089, 5.735, 15.011], [-4.023, 5.731, 15.003], [-12.032, 5.711, 15.166], [-2.071, 0.503, 15.373], [-10.038, 0.536, 15.418], [-6.052, 2.916, 14.941], [-14.125, 2.88, 15.15], [-3.945, 3.993, 16.318], [-11.444, 4.031, 16.521], [-0.666, 4.031, 16.53], [-8.171, 3.992, 16.313], [-7.775, 2.527, 17.819], [-6.045, 5.396, 17.429], [-11.199, 2.312, 17.901], [-9.553, 5.203, 17.54], [-14.116, 1.942, 18.364], [-12.589, 4.899, 18.156], [-17.047, 2.326, 17.91], [-15.661, 4.91, 18.156], [-20.472, 2.527, 17.817], [-18.699, 5.22, 17.528], [-9.333, 3.277, 20.369], [-7.683, 6.09, 20.275], [-12.497, 3.168, 20.641], [-10.899, 6.06, 20.469], [-15.76, 3.17, 20.643], [-14.13, 5.968, 20.74], [-18.926, 3.282, 20.378], [-17.364, 6.061, 20.473], [-6.056, 3.312, 20.326], [-20.574, 6.092, 20.278], [-7.671, 2.278, 23.148], [-6.056, 5.11, 23.148], [-10.899, 2.278, 23.148], [-9.285, 5.11, 23.148], [-14.128, 2.278, 23.148], [-12.514, 5.11, 23.148], [-17.356, 2.278, 23.148], [-15.742, 5.11, 23.148], [-20.585, 2.278, 23.148], [-18.971, 5.11, 23.148], [-9.285, 3.222, 25.74], [-7.671, 6.054, 25.74], [-12.514, 3.222, 25.74], [-10.899, 6.054, 25.74], [-15.742, 3.222, 25.74], [-14.128, 6.054, 25.74], [-18.971, 3.222, 25.74], [-17.356, 6.054, 25.74], [-6.056, 3.222, 25.74], [-20.585, 6.054, 25.74]]}, "structure_relaxed_by_DFT": {"cell_angstrom": [[0.0, 5.665, 0.0], [-16.143, 0.0, 0.0], [0.0, 0.0, 31.24]], "elements": ["O", "O", "O", "O", "La", "La", "O", "O", "Sc", "Sc", "Sc", "Sc", "O", "O", "La", "La", "O", "O", "O", "O", "O", "O", "O", "O", "La", "La", "O", "O", "Sc", "Sc", "Sc", "Sc", "O", "O", "La", "La", "O", "O", "O", "O", "O", "O", "O", "O", "La", "La", "O", "O", "Sc", "Sc", "Sc", "Sc", "O", "O", "La", "La", "O", "O", "O", "O", "O", "O", "O", "O", "La", "La", "O", "O", "Sc", "Sc", "Sc", "Sc", "O", "O", "La", "La", "O", "O", "O", "O", "Sc", "Sc", "Sc", "Sc", "Sc", "Sc", "Sc", "Sc", "Sc", "Sc", "Sc", "Sc", "Sc", "Sc", "Sc", "Sc", "Sc", "Sc", "Sc", "Sc", "Sc", "Sc", "Sc", "Sc", "Sc", "Sc", "Sc", "Sc", "Sc", "Sc", "Sc", "Sc", "Sc", "Sc", "Sc", "Sc", "Sc", "Sc", "Sc", "Sc"], "positions_angstrom": [[-4.155, 0.891, 5.501], [-12.227, 0.891, 5.501], [-7.952, 0.891, 5.5], [-16.024, 0.891, 5.5], [-2.018, 0.109, 6.211], [-10.09, 0.109, 6.211], [-6.054, 3.338, 6.114], [-14.126, 3.338, 6.114], [-16.042, 2.668, 6.434], [-7.97, 2.668, 6.434], [-4.138, 2.668, 6.433], [-12.209, 2.668, 6.433], [-2.018, 2.457, 6.499], [-10.09, 2.457, 6.499], [-6.055, 5.635, 6.536], [-14.126, 5.635, 6.536], [-3.653, 4.466, 7.526], [-11.725, 4.466, 7.526], [-0.382, 4.466, 7.526], [-8.454, 4.466, 7.526], [-4.447, 1.719, 8.154], [-12.518, 1.719, 8.154], [-7.659, 1.718, 8.153], [-15.73, 1.718, 8.153], [-2.019, 2.933, 8.971], [-10.09, 2.933, 8.971], [-6.054, 5.099, 9.076], [-14.125, 5.099, 9.076], [-16.12, 5.636, 9.234], [-8.049, 5.636, 9.234], [-4.059, 5.636, 9.233], [-12.13, 5.636, 9.233], [-2.018, 0.529, 9.326], [-10.09, 0.529, 9.326], [-6.054, 2.774, 9.602], [-14.125, 2.774, 9.602], [-3.618, 3.99, 10.446], [-11.69, 3.99, 10.446], [-0.418, 3.99, 10.446], [-8.489, 3.99, 10.446], [-4.455, 1.127, 10.966], [-12.493, 1.113, 11.024], [-7.652, 1.126, 10.966], [-15.757, 1.114, 11.024], [-1.992, 5.583, 11.879], [-10.116, 5.582, 11.879], [-6.054, 3.354, 12.003], [-14.125, 3.336, 12.028], [-0.023, 2.804, 12.192], [-8.107, 2.803, 12.118], [-4.001, 2.804, 12.118], [-12.084, 2.803, 12.193], [-2.019, 2.257, 12.325], [-10.088, 2.255, 12.326], [-6.053, 0.042, 12.346], [-14.125, 0.028, 12.455], [-3.691, 4.483, 13.296], [-11.678, 4.472, 13.393], [-0.431, 4.475, 13.392], [-8.418, 4.48, 13.297], [-4.426, 1.66, 13.795], [-12.455, 1.674, 13.941], [-7.682, 1.66, 13.796], [-15.796, 1.676, 13.94], [-2.075, 2.827, 14.862], [-10.032, 2.825, 14.862], [-6.052, 5.3, 15.066], [-14.126, 5.13, 14.824], [-0.064, 5.658, 15.088], [-8.092, 5.667, 14.918], [-4.014, 5.669, 14.92], [-12.044, 5.657, 15.089], [-2.069, 0.467, 15.116], [-10.038, 0.461, 15.106], [-6.054, 2.835, 15.069], [-14.125, 2.804, 15.254], [-3.83, 4.074, 16.294], [-11.44, 4.193, 16.537], [-0.666, 4.196, 16.535], [-8.276, 4.072, 16.294], [-7.837, 2.696, 17.837], [-6.055, 5.498, 17.35], [-11.19, 2.56, 18.018], [-9.634, 5.448, 17.393], [-14.129, 2.265, 18.521], [-12.616, 5.186, 18.138], [-17.063, 2.558, 18.013], [-15.632, 5.184, 18.137], [-20.409, 2.697, 17.837], [-18.613, 5.445, 17.393], [-9.308, 3.48, 20.486], [-7.666, 6.294, 20.364], [-12.494, 3.396, 20.735], [-10.868, 6.268, 20.478], [-15.756, 3.395, 20.735], [-14.124, 6.165, 20.772], [-18.941, 3.478, 20.487], [-17.38, 6.268, 20.476], [-6.053, 3.474, 20.403], [-20.583, 6.295, 20.365], [-7.668, 2.429, 23.184], [-6.054, 5.261, 23.184], [-10.896, 2.429, 23.184], [-9.282, 5.261, 23.184], [-14.125, 2.429, 23.184], [-12.511, 5.261, 23.184], [-17.354, 2.429, 23.184], [-15.739, 5.261, 23.184], [-20.582, 2.429, 23.184], [-18.968, 5.261, 23.184], [-9.282, 3.373, 25.776], [-7.668, 6.205, 25.776], [-12.511, 3.373, 25.776], [-10.896, 6.205, 25.776], [-15.739, 3.373, 25.776], [-14.125, 6.205, 25.776], [-18.968, 3.373, 25.776], [-17.354, 6.205, 25.776], [-6.054, 3.373, 25.776], [-20.582, 6.205, 25.776]]}, "notes_on_the_results": {"warnings": ["The ceramic's top, from which the height is taken, is at its highest O, and 0.62 Å above the bare face's. Of the atoms in its outer 1 Å, 5 of 7 O have risen by 0.15 to 0.62 Å, 2 of 4 Sc have risen by 0.10 to 0.11 Å, 2 of 7 O have sunk by 0.19 to 0.20 Å and 1 of 2 La has sunk by 0.14 Å. The rest have kept their heights within 0.1 Å."]}, "run_times": ["search of a film's placings with PET-MAD (120 atoms): 90 s on 16 vCPUs (AMD EPYC).", "r²SCAN+rVV10 relaxation of a slab, 5 runs (40 to 120 atoms): 30 to 939 s each on 16 vCPUs (AMD EPYC).", "r²SCAN+rVV10 levels of a slab (120 atoms): 130 s on 16 vCPUs (AMD EPYC)."]}